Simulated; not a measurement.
{"series": "Loss of Me from MMe3(OSiH3) as a radical, in the gas", "what_changes": "the central atom, M", "about": "These values are gathered from the members' own records, and the series may have further members that aren't given here. A pair of members is compared in the methods that have both. The methods disagree on it if two put it in opposite orders, each by more than any stated margin, and it's otherwise too close to tell if one is within that margin. Signs are counted likewise. A percentage is null where the mean size is within the margin. Agreement between methods doesn't show that they're right.", "quantities": [{"quantity": "the reaction's enthalpy at 298 K, in kJ/mol", "methods_and_checks": ["Single points, in Gaussian bases, on PBE0-D3(BJ) structures, with shared vibrational and spin–orbit terms. CCSD(T) is in a triple-zeta basis, with MP2's correction to quadruple zeta. A member may never have been made. The check that follows covers only the members that are marked as within it. On 36 measured main-group bond enthalpies (nearly all to H, halogens or alkyls, and none of them to Ga or In), ωB97M-V is off by a mean of 10 kJ/mol (3.1%), and passes the marks that were set beforehand."], "members": [{"member": "SiMe3(OSiH3)", "note": "It's within the check.", "ωB97M-V": 402.2, "PBE0-D3(BJ)": 379.6, "r²SCAN-D4": 363.5, "ωB97M(2)": 399.5, "CCSD(T)": 391.6}, {"member": "GeMe3(OSiH3)", "note": "It's within the check.", "ωB97M-V": 337.7, "PBE0-D3(BJ)": 329.4, "r²SCAN-D4": 311.5, "ωB97M(2)": 344.6, "CCSD(T)": 341.9}, {"member": "SnMe3(OSiH3)", "note": "It's within the check.", "ωB97M-V": 292.0, "PBE0-D3(BJ)": 282.4, "r²SCAN-D4": 262.2, "ωB97M(2)": 296.3, "CCSD(T)": 293.0}], "agreement": {"margin": 4.0, "all methods": {"on_each_member's_sign": {"agree": 3, "disagree": 0}, "on_each_pair's_order": {"agree": 3, "disagree": 0}}, "PBE0-D3(BJ) against ωB97M-V": {"on_each_member's_sign": {"agree": 3, "disagree": 0}, "on_each_pair's_order": {"agree": 3, "disagree": 0}, "mean_difference": -13.5, "mean_absolute_difference_as_percent_of_the_mean_size": 3.9, "mean_absolute_difference_in_changes_between_members_as_percent_of_their_mean_size": 13.0}, "r²SCAN-D4 against ωB97M-V": {"on_each_member's_sign": {"agree": 3, "disagree": 0}, "on_each_pair's_order": {"agree": 3, "disagree": 0}, "mean_difference": -31.6, "mean_absolute_difference_as_percent_of_the_mean_size": 9.2, "mean_absolute_difference_in_changes_between_members_as_percent_of_their_mean_size": 11.3}, "ωB97M(2) against ωB97M-V": {"on_each_member's_sign": {"agree": 3, "disagree": 0}, "on_each_pair's_order": {"agree": 3, "disagree": 0}, "mean_difference": 2.83, "mean_absolute_difference_as_percent_of_the_mean_size": 1.3, "mean_absolute_difference_in_changes_between_members_as_percent_of_their_mean_size": 8.7}, "CCSD(T) against ωB97M-V": {"on_each_member's_sign": {"agree": 3, "disagree": 0}, "on_each_pair's_order": {"agree": 3, "disagree": 0}, "mean_difference": -1.8, "mean_absolute_difference_as_percent_of_the_mean_size": 1.5, "mean_absolute_difference_in_changes_between_members_as_percent_of_their_mean_size": 13.4}}}, {"quantity": "the length of the bond that breaks, in Å", "methods_and_checks": ["Relaxed in PBE0-D3(BJ), in the DFT code. On 33 measured gas-phase bond lengths, PBE0-D3(BJ) is off by a mean of 0.009 Å (0.5%), and passes the marks that were set beforehand."], "members": [{"member": "SiMe3(OSiH3)", "PBE0-D3(BJ)": 1.866}, {"member": "GeMe3(OSiH3)", "PBE0-D3(BJ)": 1.942}, {"member": "SnMe3(OSiH3)", "PBE0-D3(BJ)": 2.138}]}]}